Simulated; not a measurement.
{"formula": "RbGeBr3", "space_group": "R3m", "property": "relaxed structure and formation energy", "method": {"name": "r²SCAN+rVV10", "program": "dft", "known_error": "On compounds with a large volume per atom in our tests, it missed measured formation enthalpies by 0.06 eV per atom and volumes by 1.7% on average. Its competing phases and elements may have used one too. Put on one zero, their energies agreed within 0.13 meV per atom in nine of ten, but about one magnetic run in fifty ended in another state."}, "notes": ["A learned potential took the relaxation's first steps, and DFT finished it. No distortion of lower symmetry was looked for, except any that an order of spins or orbitals brings, so the crystal may be unstable against one.", "The hull is built from a list of measured and predicted phases of these elements, in the same method. Most of those were relaxed by a learned potential and then loosely by DFT, which in a few left the potential's cell as it was.", "The formation energy is relative to bcc Rb, diamond Ge and solid Br₂."], "caution": "Some of these results are doubtful; see the notes after them.", "structure": {"cell": {"a": 7.724, "c": 9.771}, "sites": [["Rb", "3a", 0, 0, 0], ["Ge", "3a", 0, 0, 0.4864], ["Br", "9b", 0.1628, 0.8372, 0.3494]], "relaxed_in": "r²SCAN+rVV10", "before_relaxation": {"source": "a calculated one from the Materials Cloud three-dimensional crystals database, as copied in the data set Massive Atomic Diversity", "space_group": "R3m", "cell": {"a": 7.698, "c": 9.534}, "sites": [["Rb", "3a", 0, 0, 0], ["Ge", "3a", 0, 0, 0.4938], ["Br", "9b", 0.165, 0.835, 0.3449]]}}, "values": {"formation_energy_eV_per_atom": -1.17, "energy_above_hull_meV_per_atom": 20, "cohesive_energy_eV_per_atom": 3.04, "band_gap_eV": 0.94, "gap_is_direct": true, "least_direct_gap_eV": 0.94, "density_g_per_cm3": 3.93, "volume_Å3_per_atom": 33.65, "magnetic_order": "none", "dimensions_of_bonding": 3, "is_polar": true, "nearest_neighbours_Å": {"Ge–Br": 2.56, "Rb–Br": 3.85}, "neighbours": {"Rb": "12 Br (3 at 3.85, 6 at 3.87 and 3 at 4.05 Å) [RbBr₁₂ cuboctahedron]", "Ge": "6 Br (3 at 2.56 and 3 at 2.98 Å)", "Br": "2 Ge at 2.56 and 2.98 Å (172° apart) and 4 Rb (1 at 3.85, 2 at 3.87 and 1 at 4.05 Å)"}, "lowest_mixture_of_other_formulas": [{"formula": "Rb3Ge2Br7", "space_group": "P2_1/c", "share_of_atoms": 0.6, "formation_energy_eV_per_atom": -1.329, "structure_is_from": "the Materials Project"}, {"formula": "RbGe2Br5", "space_group": "Ima2", "share_of_atoms": 0.4, "formation_energy_eV_per_atom": -0.959, "structure_is_by_analogy": true}], "energy_above_that_mixture_meV_per_atom": 11}, "measured": ["Measured on RbGeBr3 (perovskite): band gap 2.74 eV.", "Measured on RbGeBr3 (Pna21): volume 34.80 Å³/atom (diffraction)."], "notes_on_the_results": {"notes": ["Through its 6 Br, Ge shares corners with 6 Ge (Ge–Br–Ge 172°). That count leaves out Rb.", "The crystal lies 20 meV per atom above another structure of this formula, one built by analogy with a form of RbGeI₃, in space group P2_12_12_1. That structure has a formation energy of −1.190 eV per atom and 32.5 Å³ per atom, and is listed with 20 atoms in its primitive cell. On its own mesh of k-points, that structure's gap is 3.2 eV in r²SCAN+rVV10.", "Another structure of this formula, a measured one (COD 1541040) in space group Pna2_1, lies 16 meV per atom below the crystal.", "No moments survive from a start with parallel spins.", "The band gap is direct, at the zone-boundary point k = (0, 0, 1.5). Here k is in the reciprocal axes of the conventional cell.", "At its size, the gap in r²SCAN+rVV10 is typically 20 to 40% too narrow, by our tests, and can be under half the real one."]}, "run_times": {"relaxation_and_ground_state": ["r²SCAN+rVV10 single point (5 atoms, 54 k-points, spin-polarised): 9 s on 4 vCPUs (AMD EPYC).", "r²SCAN+rVV10 relaxation, 2 runs (5 atoms): 15 s (54 k-points, 6 steps) and 21 s (256 k-points, 7 steps) on 4 vCPUs (AMD EPYC).", "r²SCAN+rVV10 single point with band energies, 2 runs (5 atoms, 128 k-points): 14 s (bands at 3 k-points) and 16 s (bands at 100 k-points) on 4 vCPUs (AMD EPYC).", "Together these used 5.0 vCPU-minutes."]}}